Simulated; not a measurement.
{"formula": "LiRaPo2", "space_group": "P4/nmm", "property": "electric field gradients and quadrupole couplings", "method": {"name": "r²SCAN+rVV10", "program": "dft", "known_error": "In our tests on 74 crystals, 83 quadrupole couplings of various elements lay typically 10% from the measured ones, and within 25% four times in five, though small ones can be far off."}, "notes": ["The gradients are for atoms at rest. Vzz is the tensor's principal value of largest size. A coupling is the size of eQVzz/h, for the isotope's tabulated quadrupole moment Q (Stone, IAEA, INDC(NDS)-0833, 2021). A site's number counts its element's sites in the structure's order.", "Spin–orbit coupling is left out, which can move the gradients at and beside Po. In our tests it moved some heavy elements' by next to nothing, and Bi's in Bi₂Se₃ by over half.", "The remaining notes are on the crystal's structure and ground state.", "Nearly all the compounds of Po and Ra from which the hull is built are copies of like elements' compounds, so a missing competing phase is likelier than usual."], "structure": {"origin_choice": 2, "cell": {"a": 4.912, "c": 11.771}, "sites": [["Li", "2a", 0.75, 0.25, 0], ["Ra", "2c", 0.25, 0.25, 0.2706], ["Po", "2b", 0.75, 0.25, 0.5], ["Po", "2c", 0.25, 0.25, 0.865]], "relaxed_in": "r²SCAN+rVV10", "starting_structure": "a guess, made by putting other elements into another crystal's structure, with its cell estimated from like compounds, by learned potentials and a fit to DFT's volumes"}, "values": {"sites": {"Li": {"Vzz_1e21_V_per_m2": 0.04, "asymmetry": 0.0, "Vzz_axis": "along c", "isotope": "7Li", "quadrupole_coupling_size_MHz": 0.04, "highest_NQR_line_MHz": 0.02}, "Ra": {"Vzz_1e21_V_per_m2": -0.17, "asymmetry": 0.0}, "Po1": {"Vzz_1e21_V_per_m2": -75.8, "asymmetry": 0.0}, "Po2": {"Vzz_1e21_V_per_m2": -6.09, "asymmetry": 0.0}}}, "ground_state": {"method": "r²SCAN+rVV10", "program": "dft", "energy_above_hull_meV_per_atom": 23, "magnetic_order": "none"}, "notes_on_the_results": {"notes": ["At Ra, Po1 and Po2, a coarser mesh of k-points may change the gradient by up to a quarter, or by 0.04 × 10²¹ V/m² where it is small.", "We haven't compared a gradient at Ra, Po1 and Po2 with measurement, so the known error doesn't cover it."]}, "run_times": {"this_property": ["r²SCAN+rVV10 single point with electric field gradients, 2 runs (8 atoms): 21 s (648 k-points) and 25 s (1,440 k-points) on 16 vCPUs (Intel Xeon)."]}}